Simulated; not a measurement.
{"formula": "La6RhAl2", "space_group": "P-62m", "property": "relaxed structure and formation energy", "method": {"name": "r²SCAN", "program": "dft", "known_error": "On alloys and other crystals with few anions or none in our tests, it missed measured formation enthalpies by 0.05 eV per atom and volumes by 1.5% on average. Its competing phases and elements may have used any of our builds. Put on one zero, their energies agreed within 0.13 meV per atom in nine of ten, but about one magnetic run in fifty ended in another state."}, "notes": ["A learned potential took the relaxation's first steps, and DFT finished it. No distortion of lower symmetry was looked for, except any that an order of spins or orbitals brings, so the crystal may be unstable against one.", "The hull is built from a list of measured and predicted phases of these elements, in the same method. Most of those were relaxed by a learned potential and then loosely by DFT, which in a few left the potential's cell as it was.", "In our tests the cohesive energies of 22 transition metals missed by 0.4 eV per atom on average, and a compound carries its elements' errors in proportion.", "The states at the Fermi level are averaged over about 0.1 eV.", "A label such as La1 counts that element's sites, in the structure's order.", "The formation energy is relative to double hcp La, fcc Rh and fcc Al.", "Our list of phases has no other structure of this formula, so none was compared."], "caution": "Some of these results are doubtful; see the notes after them.", "values": {"formation_energy_eV_per_atom": -0.369, "energy_above_hull_meV_per_atom": 60, "cohesive_energy_eV_per_atom": 4.39, "band_gap_eV": 0.0, "states_at_fermi_level_per_eV_per_atom": 1.19, "unenhanced_sommerfeld_coefficient_mJ_per_K2_per_mol_of_atoms": 2.81, "density_g_per_cm3": 6.06, "volume_Å3_per_atom": 30.13, "magnetic_order": "antiferromagnetic", "kind_of_order_is_decided_in_this_method": true, "net_moment_μB_per_formula_unit": 0.0, "dimensions_of_bonding": 3, "is_polar": false, "nearest_neighbours_Å": {"La–Rh": 2.92, "La–Al": 3.35}, "neighbours": {"La1": "4 Al at 3.35 Å, 1 Rh at 3.64 Å and 8 La (2 at 3.70, 4 at 3.73 and 2 at 3.92 Å)", "La2": "2 Rh at 2.92 Å (84° apart), 2 Al at 3.46 Å and 10 La at 3.70 to 3.92 Å", "Rh": "9 La (6 at 2.92 and 3 at 3.64 Å)", "Al": "9 La (6 at 3.35 and 3 at 3.46 Å)"}, "shortest_distances_of_other_pairs_Å": {"Rh–Rh": 3.92, "Al–Al": 3.92}, "lowest_mixture_of_other_formulas": [{"formula": "La3Al", "space_group": "P6_3/mmc", "share_of_atoms": 0.37, "formation_energy_eV_per_atom": -0.259, "structure_is_from": "the Materials Project"}, {"formula": "La7Rh3", "space_group": "P6_3mc", "share_of_atoms": 0.37, "formation_energy_eV_per_atom": -0.572, "structure_is_from": "the Materials Project"}, {"formula": "LaAl", "space_group": "Cmcm", "share_of_atoms": 0.259, "formation_energy_eV_per_atom": -0.466, "structure_is_from": "the Materials Project"}], "energy_above_that_mixture_meV_per_atom": 60}, "structure": {"cell": {"a": 8.942, "c": 3.917}, "sites": [["La", "3f", 0.4069, 0, 0], ["La", "3g", 0.7574, 0, 0.5], ["Rh", "1a", 0, 0, 0], ["Al", "2d", "1/3", "2/3", 0.5]], "relaxed_in": "r²SCAN", "before_relaxation": {"source": "a calculated one from the Alexandria database", "space_group": "P-62m", "cell": {"a": 8.922, "c": 3.877}, "sites": [["La", "3f", 0.4048, 0, 0], ["La", "3g", 0.7535, 0, 0.5], ["Rh", "1a", 0, 0, 0], ["Al", "2d", "1/3", "2/3", 0.5]]}}, "notes_on_the_results": {"notes": ["Only some starts reach its moments, and DFT often gives such a metal moments that the real one lacks, so this one's may not be real.", "In its magnetic order, a distortion shifts atoms by up to 0.02 Å, which is averaged out in the structure that is given."]}, "run_times": {"relaxation_and_ground_state": ["The learned potential PET-MAD, first guess at the structure, which DFT may not use (9 atoms): 19 s on 4 vCPUs (Intel Xeon).", "r²SCAN single point, 13 runs (9 atoms): from 8 s (160 k-points, light settings) to 54 s (54 k-points, spin-polarised) on 4 vCPUs (AMD EPYC), summing to 6.5 min.", "r²SCAN single point, 6 runs (spin-polarised): from 25 s (18 atoms, 80 k-points, light settings) to 1.8 min (18 atoms, 234 k-points) on 16 vCPUs (AMD EPYC), summing to 5.0 min.", "r²SCAN relaxation, 2 runs (5 steps): 13 s (9 atoms, 225 k-points) and 2.8 min (18 atoms, 80 k-points, spin-polarised) on 16 vCPUs (AMD EPYC).", "r²SCAN single point with band energies (18 atoms, 234 k-points, bands at 108 k-points, spin-polarised): 3.5 min on 16 vCPUs (AMD EPYC).", "Together these used 3.5 vCPU-hours."]}}